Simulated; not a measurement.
{"formula": "NiMnTe", "space_group": "F-43m", "property": "relaxed structure and formation energy", "method": {"name": "r²SCAN", "program": "dft", "known_error": "On magnetic metals in our tests, it missed measured formation enthalpies by 0.08 eV per atom and volumes by 2% on average. Its competing phases and elements may have used any of our builds. Put on one zero, their energies agreed within 0.13 meV per atom in nine of ten, but about one magnetic run in fifty ended in another state."}, "notes": ["A learned potential took the relaxation's first steps, and DFT finished it. No distortion of lower symmetry was looked for, except any that an order of spins or orbitals brings, so the crystal may be unstable against one.", "The values with spin–orbit coupling rest on a further run, with no atom moved and the spins started along c. All the others leave it out.", "The hull is built from a list of measured and predicted phases of these elements, in the same method. Most of those were relaxed by a learned potential and then loosely by DFT, which in a few left the potential's cell as it was.", "In our tests the cohesive energies of 22 transition metals missed by 0.4 eV per atom on average, and a compound carries its elements' errors in proportion.", "Our list of phases has no other structure of this formula, so none was compared.", "r²SCAN can give a metal moments that are too large, or that the real one lacks, and can choose the wrong order.", "r²SCAN's large moments on Mn made several metals' volumes over 5% too large in our tests."], "caution": "Some of these results are doubtful; see the notes after them.", "structure": {"cell": {"a": 5.99}, "sites": [["Ni", "4a", 0, 0, 0], ["Mn", "4c", 0.25, 0.25, 0.25], ["Te", "4d", 0.75, 0.75, 0.75]], "relaxed_in": "r²SCAN", "before_relaxation": {"source": "a calculated one from the Alexandria database", "space_group": "F-43m", "cell": {"a": 6.006}, "sites": [["Ni", "4a", 0, 0, 0], ["Mn", "4c", 0.25, 0.25, 0.25], ["Te", "4d", 0.75, 0.75, 0.75]]}}, "values": {"formation_energy_eV_per_atom": -0.325, "energy_above_hull_meV_per_atom": 80, "cohesive_energy_eV_per_atom": 3.71, "band_gap_eV": 0.0, "states_at_fermi_level_per_eV_per_atom": 0.03, "unenhanced_sommerfeld_coefficient_mJ_per_K2_per_mol_of_atoms": 0.08, "density_g_per_cm3": 7.45, "volume_Å3_per_atom": 17.91, "magnetic_order": "ferromagnetic", "kind_of_order_is_decided_in_this_method": false, "net_moment_μB_per_formula_unit": 5.0, "formation_energy_with_spin_orbit_eV_per_atom": -0.316, "band_gap_with_spin_orbit_eV": 0.0, "states_at_fermi_level_with_spin_orbit_per_eV_per_atom": 0.02, "dimensions_of_bonding": 3, "is_polar": false, "nearest_neighbours_Å": {"Ni–Mn": 2.59, "Ni–Te": 2.59}, "neighbours": {"Ni": "4 Mn at 2.59 Å and 4 Te at 2.59 Å [NiTe₄ tetrahedron]", "Mn": "4 Ni at 2.59 Å and 6 Te at 3.00 Å", "Te": "4 Ni at 2.59 Å and 6 Mn at 3.00 Å"}, "lowest_mixture_of_other_formulas": [{"formula": "MnTe", "space_group": "P4/nmm", "share_of_atoms": 0.518, "formation_energy_eV_per_atom": -0.607, "structure_is_from": "our own calculations"}, {"formula": "MnNi3", "space_group": "Pm-3m", "share_of_atoms": 0.296, "formation_energy_eV_per_atom": -0.203, "structure_is_from": "the Materials Project"}, {"formula": "Ni3Te2", "space_group": "R32", "share_of_atoms": 0.185, "formation_energy_eV_per_atom": -0.162, "structure_is_by_analogy": true}], "energy_above_that_mixture_meV_per_atom": 80}, "notes_on_the_results": {"notes": ["The states at the Fermi level are averaged over about 0.1 eV. Its bands overlap so little that this average may be what gives it most of them, so they and the Sommerfeld coefficient are only rough.", "Through its 4 Te, Ni shares faces with 4 Mn, and corners with 12 Ni (Ni–Te–Ni 109°) and 12 Mn. Through its 6 Te, Mn shares faces with 4 Ni, edges with 12 Mn, and corners with 12 Ni and 6 Mn (Mn–Te–Mn 180°).", "The formation energy is relative to ferromagnetic fcc Ni, antiferromagnetic δ-Mn (lower in r²SCAN than its usual form) and trigonal Te.", "The MnTe in the mixture lies 49 meV per atom below its usual form, which is in space group P6_3/mmc (COD 1537607).", "The Ni₃Te₂ in the mixture lies 14 meV per atom below a measured form, which is in space group P2_1/m (COD 1533591).", "The relaxed crystal is itself among the listed phases, one built by analogy.", "The magnetic order is undecided, since the lowest states are too close to rank with confidence.", "It has no gap, as the valence and conduction bands overlap, by at least 0.07 eV.", "With spin–orbit coupling any gap is at most 0.05 eV.", "Its bands, in r²SCAN, touch or overlap only slightly, and that functional can close a real gap."]}, "run_times": {"relaxation_and_ground_state": ["The learned potential PET-OMat, first guess at the structure, which DFT may not use (3 atoms): 7 s on 4 vCPUs (AMD EPYC).", "r²SCAN single point, 8 runs (spin-polarised): from 4 s (3 atoms, 9×9×9 k-mesh, light settings) to 30 s (12 atoms, 256 k-points, light settings) on 4 vCPUs (AMD EPYC), summing to 90 s.", "r²SCAN single point, 2 runs (spin-polarised): 14 s (6 atoms, 2,048 k-points) and 38 s (12 atoms, 1,024 k-points) on 16 vCPUs (AMD EPYC).", "r²SCAN relaxation (3 atoms, 9×9×9 k-mesh, spin-polarised, 5 steps): 9 s on 4 vCPUs (AMD EPYC).", "r²SCAN relaxation, 3 runs (spin-polarised): from 10 s (3 atoms, 16×16×16 k-mesh, 4 steps) to 14 s (12 atoms, 196 k-points, 5 steps) on 16 vCPUs (AMD EPYC), summing to 35 s.", "r²SCAN single point with band energies, 5 runs (3 atoms, 16×16×16 k-mesh, spin-polarised): from 11 s (bands at 9 k-points) to 22 s (bands at 413 k-points) on 4 vCPUs (AMD EPYC), summing to 80 s.", "r²SCAN single point with density of states (3 atoms, 14×14×14 k-mesh, spin-polarised): 13 s on 4 vCPUs (AMD EPYC).", "r²SCAN+SOC single point with density of states (3 atoms, 14×14×14 k-mesh): 81 s on 16 vCPUs (AMD EPYC).", "r²SCAN+SOC single point with band energies (3 atoms, 14×14×14 k-mesh, bands at 15 k-points): 54 s on 4 vCPUs (AMD EPYC).", "Together these used 62 vCPU-minutes."]}}